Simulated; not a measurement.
{"formula": "LaNi2", "space_group": "Fd-3m", "property": "surface energy and work function", "of": {"face": "(3 3 1)", "termination": "half a plane of Ni, with La at 0.21 Å beneath it as cut"}, "method": {"name": "r²SCAN on a slab", "program": "dft"}, "notes": ["The cut leaves half of one plane on each side, and a face that ends in a whole plane can have very different values.", "The cut breaks 36.1 La–Ni (3.03 Å), 15.5 Ni–Ni (2.58 Å) and 8.6 La–La (3.17 Å) bonds per nm², for the two new faces together.", "The slab is bare and stoichiometric. A learned potential (PET-OMat) chose its cut and starting positions, from which r²SCAN relaxed it, with its middle held."], "caution": "Some of these results are doubtful; see the notes after them.", "structure": {"origin_choice": 2, "cell": {"a": 7.311}, "sites": [["La", "8a", 0.125, 0.125, 0.125], ["Ni", "16d", 0.5, 0.5, 0.5]], "relaxed_in": "r²SCAN", "starting_structure": "a calculated one from the Materials Project", "slab": {"atoms": 84, "thickness_A": 11.7, "surface_cell": {"a": 5.17, "b": 22.53, "gamma": 90.0}}}, "values": {"surface_energy_J_per_m2": null, "work_function_eV": null}, "ground_state": {"method": "r²SCAN", "program": "dft", "energy_above_hull_meV_per_atom": 25, "magnetic_order": "none"}, "notes_on_the_results": {"notes": ["More than 3.5 Å below the face, neighbouring atoms move 0.5 Å against each other as the slab relaxes, so it may no longer be a piece of this crystal. So its figures are unreliable, and none is given as a value."], "on_the_method": {"known_error": "None applies, since it gives no value."}}, "run_times": {"this_property": ["The learned potential PET-OMat, first guess at the structure, which DFT may not use (6 atoms): 7 s on 4 vCPUs (Intel Xeon).", "The learned potential PET-OMat, screening and relaxations of candidate slabs, 3 runs (at most 112 atoms): from 67 s (1 face) to 3.9 min (7 faces) on 16 vCPUs (Intel Xeon), summing to 7.1 min.", "r²SCAN relaxation in a fixed cell, 6 runs (cell with vacuum): from 28 s (24 atoms, 49 k-points, 5 steps) to 7.7 min (84 atoms, 14 k-points, 7 steps) on 16 vCPUs (AMD EPYC), summing to 23 min.", "r²SCAN single point, 10 runs: from 34 s (24 atoms, 121 k-points, cell with vacuum) to 3.9 min (84 atoms, 33 k-points, cell with vacuum) on 16 vCPUs (AMD EPYC), summing to 19 min.", "r²SCAN single point (6 atoms, 1,936 k-points): 48 s on 4 vCPUs (AMD EPYC).", "Together these used 13 vCPU-hours.", "These runs were for 6 cuts of its faces together."]}}